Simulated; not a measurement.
{"formula": "Ca2C3", "space_group": "Fdd2", "property": "effective masses", "method": {"name": "r²SCAN without spin–orbit coupling or phonons, as the bare bands' conductivity masses, averaged over each edge's carriers at 300 K", "program": "The DFT code and BoltzTraP2 26.3.1", "known_error": "In our tests against HSE06 with spin–orbit coupling, r²SCAN's mean masses were 8% off for the electrons of 12 semiconductors and 13% off for the holes of nine, which were mostly too light."}, "notes": ["A carrier's mass is the harmonic mean over directions.", "The distance to the next band is the least at one k-point, among the states within 0.1 eV of the edge.", "Coordinates of k are in the reciprocal axes of the conventional cell.", "The remaining notes are on the crystal's structure and ground state.", "The gap in r²SCAN is typically 20 to 30% too narrow, by our tests."], "structure": {"cell": {"a": 11.87, "b": 14.016, "c": 3.869}, "sites": [["Ca", "16b", 0.0424, 0.1581, 0], ["C", "8a", 0, 0, 0.2702], ["C", "16b", 0.1113, 0.4923, 0.7459]], "relaxed_in": "r²SCAN", "starting_structure": "a calculated one from the Alexandria database"}, "values": {"electron_mass_mₑ": 0.69, "electron_masses_by_direction_mₑ": {"along a": 0.31, "along b": 1.8, "along c": 1.8}, "electron_density_of_states_mass_mₑ": 1.5, "effective_density_of_conduction_states_at_300_K_per_cm3": 4.6e+19, "conduction_bottom_at": "near k = (0, 0.78, 0)", "distance_to_the_next_conduction_band_eV": 0.0, "hole_mass_mₑ": 2.4, "hole_masses_by_direction_mₑ": {"along c": 0.89, "along a": 8.8, "along b": 25}, "hole_density_of_states_mass_mₑ": 7.4, "effective_density_of_valence_states_at_300_K_per_cm3": 5e+20, "valence_top_at": "near k = (0.4, 0.13, 0)", "distance_to_the_next_valence_band_eV": 0.0}, "ground_state": {"method": "r²SCAN", "program": "dft", "energy_above_hull_meV_per_atom": 143, "magnetic_order": "none"}, "notes_on_the_results": {"notes": ["The remaining notes are on the crystal's structure and ground state.", "Started from a learned potential's guess instead, DFT relaxes the crystal into another form, with space group Fdd2 and 15.94 Å³ per atom, which is 85 meV per atom lower.", "The crystal lies 143 meV per atom above another structure of this formula, one from our own calculations in space group C2/m."]}, "run_times": {"this_property": ["r²SCAN single point with band energies, 2 runs (10 atoms, 81 k-points): 6 s (bands at 2 k-points) and 15 s (bands at 72 k-points) on 4 vCPUs (Intel Xeon).", "r²SCAN single point with band energies, 5 runs (10 atoms, 81 k-points): from 7 s (bands at 269 k-points) to 12 s (bands at 320 k-points) on 16 vCPUs (AMD EPYC), summing to 47 s.", "BoltzTraP2, band interpolation and Boltzmann transport (10 atoms, 5 bands, 794 irreducible k-points): 32 s on 4 vCPUs (AMD EPYC).", "Together these used 16 vCPU-minutes."]}}